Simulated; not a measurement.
{"formula": "CeScSi", "space_group": "I4/mmm", "property": "orbital make-up of the electronic states", "method": {"name": "r²SCAN, with Löwdin's projections of the states", "program": "our DFT code", "known_error": "In our tests on 61 crystals, our DFT code and VASP agreed within 0.05 eV on a centre and 1 point on a share nine times in ten, but another choice of orbitals often changes a share by 10 to 60% of itself, and typically moves a centre by 0.1 eV, or by 0.3 for an early metal's d and 0.7 for a metal's p."}, "notes": ["Our DFT code projects the states on free atoms' orbitals, made orthogonal by Löwdin's method, and our own script averages over energy, so counts and shares are approximate.", "A shell's centre is the mean energy of the middle 80% of its filled states, over all its element's atoms, and its marks are the means around their 10% and 90% points. Its count includes its share of the bonds, so a formally empty shell has one too.", "Energies are from the Fermi level, and states are counted down to −12 eV, or −17 for Ce 5d, Sc 3d and Si 3p. A shell may have gaps between its marks, so its centre is a mean and needn't be a level. Weight in a distant band can pull a mark far out, and the centre too.", "Densities of states are of both spins, and are converged to about 5%, except beside narrow peaks and in dips. Those at the Fermi level are averaged over about 0.1 eV, so beside a steep edge they take in its tail.", "The rest of the states lies in shells that aren't named, such as most elements' outer s, or in no orbital, as between the atoms. Most metals' empty p shells aren't projected on, so their neighbours' counts and shares take in part of that weight.", "The d shells of Ce and Sc are wide enough to take in part of the neighbours' states, so their weight in the filled states and at the Fermi level can be too high.", "These states are calculated without spin–orbit coupling, which would split Ce 4f.", "The remaining notes are on the crystal's structure and ground state.", "r²SCAN leaves the 4f electron of trivalent Ce at the Fermi level, which can make an insulator a metal. A partly filled 4f shell has several states in r²SCAN, and a calculation can end in one that is up to 0.1 eV per atom above the lowest.", "r²SCAN can give a metal moments that are too large, or that the real one lacks, and can choose the wrong order."], "structure": {"cell": {"a": 4.307, "c": 16.01}, "sites": [["Ce", "4e", 0, 0, 0.1777], ["Sc", "4c", 0, 0.5, 0], ["Si", "4e", 0, 0, 0.3798]], "relaxed_in": "r²SCAN", "starting_structure": "a measured one from the Crystallography Open Database"}, "values": {"filled_shells": {"Ce 5d": {"electrons_per_atom": 2.2, "centre_eV": -1.63, "lower_mark_eV": -5.2, "upper_mark_eV": -0.3}, "Ce 4f": {"electrons_per_atom": 1.1, "centre_eV": -0.29, "lower_mark_eV": -1.1, "upper_mark_eV": -0.1}, "Sc 3d": {"electrons_per_atom": 1.8, "centre_eV": -1.41, "lower_mark_eV": -4.4, "upper_mark_eV": -0.2}, "Si 3p": {"electrons_per_atom": 3.2, "centre_eV": -1.92, "lower_mark_eV": -3.2, "upper_mark_eV": -0.9}}, "states_at_the_fermi_level_per_eV_per_atom": 1.01, "mean_states_per_eV_per_atom_in_ranges_from_the_fermi_level": {"−1.5 to 0 eV": 1.0, "−0.3 to 0 eV": 1.47, "0 to 0.3 eV": 0.65, "0 to 1.5 eV": 2.03}, "shares_at_the_fermi_level_percent": {"Ce 4f": 41, "Sc 3d": 28, "Ce 5d": 24, "Si 3p": 3, "the rest": 5}, "states_at_the_fermi_level_per_eV_per_atom_of_its_element": {"Ce 5d": 0.72, "Ce 4f": 1.23, "Sc 3d": 0.84, "Si 3p": 0.097}}, "ground_state": {"method": "r²SCAN", "program": "our DFT code", "energy_above_hull_meV_per_atom": 4, "magnetic_order": "ferromagnetic"}, "notes_on_the_results": {"notes": ["Within 1.5 eV of the Fermi level the density of states, per eV and atom and averaged over about 0.1 eV, is highest (3.88) at the upper end of that range. Within 1.5 eV of the Fermi level it is lowest (0.64) at +0.15 eV."]}, "run_times": {"this_property": ["Our DFT code, r²SCAN single point with density of states (6 atoms, 9×9×9 k-mesh, 16×16×16 k-mesh for the density of states, spin-polarised): 31 s on 16 vCPUs (AMD EPYC)."]}}